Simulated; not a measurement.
{"formula": "Sr4Pd2Au", "space_group": "Cm", "property": "orbital make-up of the electronic states", "method": {"name": "r²SCAN, with Löwdin's projections of the states", "program": "our DFT code", "known_error": "In our tests on 61 crystals, our DFT code and VASP agreed within 0.05 eV on a centre and 1 point on a share nine times in ten, but another choice of orbitals often changes a share by 10 to 60% of itself, and typically moves a centre by 0.1 eV, or by 0.3 for an early metal's d and 0.7 for a metal's p."}, "notes": ["Our DFT code projects the states on free atoms' orbitals, made orthogonal by Löwdin's method, and our own script averages over energy, so counts and shares are approximate.", "A shell's centre is the mean energy of the middle 80% of its filled states, over all its element's atoms, and its marks are the means around their 10% and 90% points. Its count includes its share of the bonds, so a formally empty shell has one too.", "Energies are from the Fermi level, and states are counted down to −12 eV. A shell may have gaps between its marks, so its centre is a mean and needn't be a level. Weight in a distant band can pull a mark far out, and the centre too.", "Densities of states are of both spins, and are converged to about 5%, except beside narrow peaks and in dips. Those at the Fermi level are averaged over about 0.1 eV, so beside a steep edge they take in its tail.", "The rest of the states lies in shells that aren't named, such as most elements' outer s, or in no orbital, as between the atoms. Most metals' empty p shells aren't projected on, so their neighbours' counts and shares take in part of that weight.", "The empty d shell of Sr is projected on for the shares, and not for the counts.", "The d shell of Sr is wide enough to take in part of the neighbours' states, so its weight at the Fermi level can be too high.", "These states are calculated without spin–orbit coupling, which would split Au 5d."], "structure": {"cell": {"a": 12.243, "b": 9.331, "c": 8.274, "beta": 109.21}, "sites": [["Sr", "2a", 0, 0, 0], ["Sr", "2a", 0.0074, 0, 0.5146], ["Sr", "2a", 0.4942, 0, -0.0004], ["Sr", "2a", 0.504, 0, 0.5115], ["Sr", "4b", 0.2244, 0.2439, 0.8672], ["Sr", "4b", 0.2409, 0.242, 0.3715], ["Pd", "2a", 0.2799, 0, 0.144], ["Pd", "2a", 0.291, 0, 0.6484], ["Pd", "4b", 0.4406, 0.2501, 0.7241], ["Au", "2a", 0.7828, 0, 0.1461], ["Au", "2a", 0.7881, 0, 0.6472]], "relaxed_in": "r²SCAN", "starting_structure": "a calculated one from the Alexandria database"}, "values": {"filled_shells": {"Pd 4d": {"electrons_per_atom": 9.7, "centre_eV": -2.65, "lower_mark_eV": -3.2, "upper_mark_eV": -2.0}, "Au 5d": {"electrons_per_atom": 9.9, "centre_eV": -4.73, "lower_mark_eV": -4.9, "upper_mark_eV": -4.4}}, "states_at_the_fermi_level_per_eV_per_atom": 0.38, "mean_states_per_eV_per_atom_in_ranges_from_the_fermi_level": {"−1.5 to 0 eV": 0.41, "−0.3 to 0 eV": 0.35, "0 to 0.3 eV": 0.45, "0 to 1.5 eV": 0.71}, "shares_at_the_fermi_level_percent": {"Sr 4d": 61, "Pd 4d": 5, "Au 5d": 1, "the rest": 34}, "states_at_the_fermi_level_per_eV_per_atom_of_its_element": {"Sr 4d": 0.41, "Pd 4d": 0.061, "Au 5d": 0.023}}, "ground_state": {"method": "r²SCAN", "program": "our DFT code", "energy_above_hull_meV_per_atom": 20, "magnetic_order": "none"}, "notes_on_the_results": {"notes": ["Within 1.5 eV of the Fermi level the density of states, per eV and atom and averaged over about 0.1 eV, is highest (1.10) at +1.40 eV. Within 1.5 eV of the Fermi level it is lowest (0.29) at −1.25 eV."]}, "run_times": {"this_property": ["Our DFT code, r²SCAN single point with density of states, 2 runs (14 atoms, 5×5×5 k-mesh, 9×9×9 k-mesh for the density of states): 2.7 to 2.9 min each on 16 vCPUs (AMD EPYC).", "Of these, the runs added for the analysis of the shells (methods run: r²SCAN) used 43 vCPU-minutes.", "Of these, the runs added for the analysis of the Fermi level (methods run: r²SCAN) used 47 vCPU-minutes.", "A calculation may also rest on runs that weren't added for it."]}}